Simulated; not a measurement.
{"formula": "Ba3MgSn2", "space_group": "Ibam", "property": "electric field gradients and quadrupole couplings", "method": {"name": "r²SCAN", "program": "dft", "known_error": "In our tests on 74 crystals, 83 quadrupole couplings of various elements lay typically 10% from the measured ones, and within 25% four times in five, though small ones can be far off."}, "notes": ["The gradients are for atoms at rest. Vzz is the tensor's principal value of largest size. A coupling is the size of eQVzz/h, for the isotope's tabulated quadrupole moment Q (Stone, IAEA, INDC(NDS)-0833, 2021). A site's number counts its element's sites in the structure's order.", "Spin–orbit coupling is left out, which can move the gradients at and beside Sn. In our tests it moved some heavy elements' by next to nothing, and Bi's in Bi₂Se₃ by over half."], "caution": "Some of these results are doubtful; see the notes after them.", "structure": {"cell": {"a": 8.237, "b": 16.09, "c": 7.333}, "sites": [["Ba", "4a", 0, 0, 0.25], ["Ba", "8j", 0.1884, 0.3229, 0], ["Mg", "4b", 0.5, 0, 0.25], ["Sn", "8j", 0.2116, 0.6091, 0]], "relaxed_in": "r²SCAN", "starting_structure": "a calculated one from the Alexandria database"}, "values": {"sites": {"Ba1": {"Vzz_1e21_V_per_m2": 11.8, "asymmetry": 0.99, "isotope": "137Ba", "quadrupole_coupling_size_MHz": 67.6, "highest_NQR_line_MHz": 38.9}, "Ba2": {"Vzz_1e21_V_per_m2": 10.7, "asymmetry": 0.45, "isotope": "137Ba", "quadrupole_coupling_size_MHz": 61.3, "highest_NQR_line_MHz": 31.6}, "Mg": {"Vzz_1e21_V_per_m2": 0.22, "asymmetry": 0.02, "Vzz_axis": "along c", "isotope": "25Mg", "quadrupole_coupling_size_MHz": 1.04, "highest_NQR_line_MHz": 0.311}, "Sn": {"Vzz_1e21_V_per_m2": 10.3, "asymmetry": 0.75}}}, "ground_state": {"method": "r²SCAN", "program": "dft", "energy_above_hull_meV_per_atom": 82, "magnetic_order": "none"}, "notes_on_the_results": {"notes": ["Where the asymmetry is near 1, Vzz's sign and axis say little.", "The remaining notes are on the crystal's structure and ground state.", "In r²SCAN, a gap as narrow as this crystal's is often half the real one, or less."]}, "run_times": {"this_property": ["r²SCAN single point with electric field gradients (12 atoms, 75 k-points): 19 s on 4 vCPUs (AMD EPYC)."]}}